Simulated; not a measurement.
{"formula": "CoCr2SeS3", "space_group": "Imm2", "property": "phonon spectrum", "method": {"name": "harmonic phonons by finite displacements in r²SCAN", "program": "The DFT code for the forces and phonopy 4.13 for the interpolation, with our own scripts for the force constants and sums", "known_error": "In our tests of r²SCAN on magnetic insulators, mostly with a U, the highest optical frequency at Γ, without any longitudinal shift, was typically 1% from the measured one and at worst 35% (17 crystals), and the entropy, which lacks the spins' part, up to 22% too low (4)."}, "notes": ["The force constants are from frozen waves at 5 distinct wavevectors, on a superlattice that is at least 14 Å across.", "The LO–TO splitting is from Born charges and ε∞ found by perturbation theory with PBEsol+U, on the crystal as relaxed in PBEsol+U, with a U of 3.32 eV on Co and 2.8 eV on Cr, so the longitudinal modes and the highest frequency are less sure than the rest.", "The optical frequencies at Γ are without the shift of the longitudinal modes.", "The sums over the modes are given whether or not the crystal survives to each temperature, and leave out anharmonicity, thermal expansion and the spins' part.", "The forces are those of its calculated ferrimagnetic order at 0 K.", "An instability between the calculated wavevectors could be missed, as could a weak one to a uniform strain.", "The Debye temperature is that of a Debye spectrum with the same mean frequency, and can lie far from the usual one, which rests on the sound waves.", "The dispersion's lines are in the reciprocal axes of the conventional cell, and run from Γ up to the wave that doubles the primitive cell. A point with * is interpolated, which is least sure for the lowest branches, and can make a real mode imaginary. At ζ = 0 the longitudinal modes have their shift for that direction.", "Wavevectors q are in the reciprocal axes of the conventional cell.", "The remaining notes are on the crystal's structure and ground state.", "r²SCAN's large moments can open a gap in a chalcogenide or pnictide of Fe, Co or Ni that is really a metal, as FeSe is, though a real gap may also be over twice as wide.", "r²SCAN can choose the wrong magnetic order, or give one to a crystal that really has none."], "values": {"has_imaginary_modes": false, "highest_frequency_cm-1": 383, "optical_frequencies_at_gamma_cm-1": [116, 121, 123, 127, 131, 138, 141, 144, 147, 177, 182, 197, 213, 214, 218, 245, 246, 246, 253, 264, 268, 272, 276, 280, 284, 291, 292, 293, 293, 305, 308, 309, 310, 341, 345, 348, 360, 369, 370], "highest_longitudinal_frequency_at_gamma_cm-1": 379, "frequencies_at_zone_boundary_cm-1": {"q = (1/2, 0, 1/2)": [68, 72, 94, 103, 120, 124, 130, 133, 146, 156, 156, 169, 170, 190, 201, 202, 203, 220, 221, 232, 243, 254, 262, 263, 274, 275, 277, 278, 279, 283, 292, 292, 311, 311, 313, 336, 337, 339, 350, 360, 364, 377], "q = (0, 1/2, 1/2)": [71, 74, 91, 99, 113, 130, 132, 141, 150, 156, 158, 162, 170, 179, 194, 203, 212, 221, 229, 246, 247, 251, 258, 264, 264, 270, 277, 279, 279, 287, 295, 296, 305, 310, 310, 327, 337, 340, 349, 354, 372, 383], "q = (0, 0, 1)": [89, 90, 100, 110, 127, 132, 137, 145, 145, 148, 162, 167, 172, 172, 196, 198, 206, 209, 228, 230, 247, 252, 253, 260, 268, 280, 280, 282, 286, 287, 291, 294, 312, 312, 319, 328, 337, 343, 347, 356, 366, 369], "q = (1/2, 1/2, 0)": [93, 93, 98, 99, 127, 129, 141, 145, 153, 153, 156, 163, 175, 176, 199, 201, 202, 210, 215, 222, 247, 256, 265, 265, 269, 274, 277, 280, 283, 285, 292, 297, 312, 312, 321, 328, 339, 339, 348, 354, 359, 376]}, "dispersion_cm-1": {"(ζ, 0, 0)": {"ζ = 0": [0, 0, 0, 116, 121, 123, 127, 132, 138, 141, 145, 147, 177, 182, 197, 213, 214, 218, 245, 246, 247, 253, 264, 268, 272, 276, 280, 284, 291, 292, 293, 293, 305, 309, 310, 322, 341, 345, 358, 360, 369, 370], "ζ = 1/2*": [64, 78, 108, 112, 120, 121, 129, 135, 139, 144, 148, 170, 175, 193, 201, 209, 211, 215, 219, 227, 238, 253, 262, 266, 273, 274, 279, 281, 284, 284, 289, 292, 309, 313, 325, 329, 337, 341, 354, 360, 364, 371], "ζ = 1": [89, 90, 100, 110, 127, 132, 137, 145, 145, 148, 162, 167, 172, 172, 196, 198, 206, 209, 228, 230, 247, 252, 253, 260, 268, 280, 280, 282, 286, 287, 291, 294, 312, 312, 319, 328, 337, 343, 347, 356, 366, 369]}, "(0, ζ, 0)": {"ζ = 0": [0, 0, 0, 116, 121, 124, 127, 131, 138, 141, 144, 147, 177, 182, 197, 213, 214, 218, 245, 246, 246, 253, 264, 268, 272, 276, 280, 284, 291, 292, 293, 293, 305, 308, 310, 320, 342, 345, 348, 360, 370, 379], "ζ = 1/2*": [67, 76, 98, 116, 121, 123, 129, 131, 141, 148, 148, 171, 181, 183, 196, 203, 216, 217, 222, 248, 248, 251, 253, 262, 264, 272, 277, 284, 289, 290, 291, 292, 307, 308, 311, 329, 340, 341, 345, 354, 373, 379], "ζ = 1": [89, 90, 100, 110, 127, 132, 137, 145, 145, 148, 162, 167, 172, 172, 196, 198, 206, 209, 228, 230, 247, 252, 253, 260, 268, 280, 280, 282, 286, 287, 291, 294, 312, 312, 319, 328, 337, 343, 347, 356, 366, 369]}, "(0, 0, ζ)": {"ζ = 0": [0, 0, 0, 116, 121, 123, 128, 131, 138, 141, 144, 147, 177, 182, 197, 213, 214, 218, 245, 246, 246, 253, 265, 268, 272, 277, 280, 284, 291, 292, 293, 293, 305, 308, 309, 322, 341, 348, 350, 360, 369, 376], "ζ = 1/2*": [55, 57, 90, 115, 117, 129, 130, 131, 139, 141, 145, 157, 174, 183, 200, 210, 216, 220, 233, 241, 243, 250, 254, 269, 271, 274, 276, 283, 286, 288, 290, 295, 311, 312, 312, 328, 338, 345, 349, 357, 368, 374], "ζ = 1": [89, 90, 100, 110, 127, 132, 137, 145, 145, 148, 162, 167, 172, 172, 196, 198, 206, 209, 228, 230, 247, 252, 253, 260, 268, 280, 280, 282, 286, 287, 291, 294, 312, 312, 319, 328, 337, 343, 347, 356, 366, 369]}}, "density_of_states": {"bin_width_cm-1": 20, "percent_of_modes": [0, 0, 1, 2, 3, 6, 8, 8, 4, 4, 8, 4, 7, 11, 11, 7, 6, 6, 5, 0]}, "mean_frequency_cm-1": 233, "mean_frequency_by_element_cm-1": {"Co": 183, "Cr": 232, "Se": 172, "S": 271}, "debye_temperature_of_the_mean_frequency_K": 447, "widest_gap_cm-1": 7, "branch_groups": [{"branches": 32, "range_cm-1": [0, 297], "kinetic_energy_percent": {"S": 36, "Cr": 29, "Se": 18, "Co": 17}}, {"branches": 10, "range_cm-1": [304, 383], "kinetic_energy_percent": {"S": 66, "Cr": 28}}], "zero_point_energy_meV_per_atom": 43.4, "vibrational_free_energy_meV_per_atom": {"50 K": 43, "100 K": 41, "200 K": 29, "298 K": 7, "600 K": -101, "1000 K": -303}, "vibrational_entropy_J_per_K_mol_atoms": {"50 K": 1.4, "100 K": 6.3, "200 K": 17.2, "298 K": 25.6, "600 K": 41.9, "1000 K": 54.5}, "isochoric_heat_capacity_J_per_K_mol_atoms": {"50 K": 3.6, "100 K": 11.3, "200 K": 19.5, "298 K": 22.2, "600 K": 24.2, "1000 K": 24.7}, "isochoric_specific_heat_at_298_K_J_per_g_K": 0.46, "mean_on_site_force_constant_N_per_m": {"Co": 136, "Cr": 185, "Se": 158, "S": 150}, "rms_displacement_along_one_axis_at_298_K_Å": {"Co": 0.081, "Cr": 0.074, "Se": 0.077, "S": 0.078}, "rms_displacement_along_one_axis_at_0_K_Å": {"Co": 0.043, "Cr": 0.041, "Se": 0.039, "S": 0.048}, "rms_displacement_by_axis_at_298_K_Å": {"Co": {"a": 0.081, "b": 0.08, "c": 0.081}, "Cr": {"a": 0.074, "b": 0.074, "c": 0.075}, "Se": {"a": 0.074, "b": 0.08, "c": 0.077}, "S": {"a": 0.079, "b": 0.077, "c": 0.079}}}, "structure": {"cell": {"a": 7.107, "b": 7.095, "c": 10.038}, "sites": [["Co", "2a", 0, 0, 0], ["Co", "2b", 0, 0.5, 0.2715], ["Cr", "4c", 0.2491, 0, 0.3965], ["Cr", "4d", 0, 0.2427, 0.6426], ["Se", "4c", 0.2608, 0, 0.147], ["S", "4c", 0.2363, 0, 0.6369], ["S", "4d", 0, 0.2312, 0.4031], ["S", "4d", 0, 0.271, 0.8814]], "relaxed_in": "r²SCAN", "starting_structure": "a calculated one from the Alexandria database"}, "ground_state": {"method": "r²SCAN", "program": "dft", "energy_above_hull_meV_per_atom": 10, "magnetic_order": "ferrimagnetic"}, "notes_on_the_results": {"notes": ["The zone's boundary is listed only where a wave doubles the cell. The softest mode there has 39% of its kinetic energy on Se, 32% on Cr and 22% on S, and moves the atoms mostly along b."]}, "run_times": {"this_property": ["r²SCAN single point, 115 runs (spin-polarised): from 25 s (14 atoms, 6×6×6 k-mesh) to 11 min (28 atoms, 108 k-points) on 16 vCPUs, summing to 7.2 h.", "PBEsol+U single point, 14 runs (14 atoms, spin-polarised): from 12 s (3×3×3 k-mesh, light settings) to 1.7 min (48 k-points) on 4 vCPUs (Intel Xeon), summing to 12 min.", "PBEsol+U search for the lowest filling of the orbitals, 2 runs (14 atoms, 2×2×2 k-mesh, spin-polarised, light settings): 8 to 92 s each on 4 vCPUs (Intel Xeon).", "PBEsol+U relaxation (14 atoms, 72 k-points, spin-polarised, 5 steps): 13 s on 16 vCPUs (AMD EPYC).", "PBEsol+U single point with band energies, 2 runs (14 atoms, 144 k-points, spin-polarised): 21 s (bands at 26 k-points) and 53 s (bands at 99 k-points) on 16 vCPUs (Intel Xeon).", "PBEsol+U DFPT permittivity and Born charges with their ground state (14 atoms, 144 k-points, further k-points of its own for the field's response, spin-polarised): 8.3 min on 16 vCPUs (Intel Xeon).", "phonopy, phonon spectrum and thermal properties from given force constants (14 atoms): 6 s on 4 vCPUs (AMD EPYC).", "phonopy, phonon density of states from given force constants (14 atoms): 3 s on 4 vCPUs (AMD EPYC).", "phonopy, phonon dispersion from given force constants (14 atoms): 3 s on 4 vCPUs (AMD EPYC).", "Together these used 119 vCPU-hours."]}}